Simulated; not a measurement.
{"formula": "Ti2Ge3Si", "space_group": "Pmma", "property": "band gap", "method": {"name": "HSE06, without phonons or spin–orbit coupling", "program": "dft", "known_error": "In our tests HSE06 closed several narrow gaps, of up to 0.3 eV, and an optical one of 0.75 eV. A zero can also be false where the real crystal has a lower symmetry."}, "values": {"band_gap_eV": 0.0}, "structure": {"cell": {"a": 3.639, "b": 3.61, "c": 14.252}, "sites": [["Ti", "2e", 0.25, 0, 0.1079], ["Ti", "2f", 0.25, 0.5, 0.6076], ["Ge", "2e", 0.25, 0, 0.4379], ["Ge", "2e", 0.25, 0, 0.7497], ["Ge", "2f", 0.25, 0.5, 0.9379], ["Si", "2f", 0.25, 0.5, 0.2499]], "relaxed_in": "r²SCAN", "starting_structure": "an ordered model of a disordered alloy, made by putting other elements into a structure from the Materials Project or the Crystallography Open Database and relaxing it with the learned potential PET-OMat"}, "ground_state": {"method": "r²SCAN", "program": "dft", "energy_above_hull_meV_per_atom": 54, "band_gap_eV": 0.0, "magnetic_order": "none"}, "run_times": {"this_property": ["HSE06 single point with band energies (12 atoms, 96 k-points, bands at 8 k-points): 2.5 min on 16 vCPUs (AMD EPYC)."]}}